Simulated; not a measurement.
{"formula": "C12H16FNO4", "space_group": "P-1", "property": "refractive index and optical absorption", "method": {"name": "r²SCAN+rVV10 by independent particles, moved to HSE06's gap, without excitons, local fields, phonons or spin–orbit coupling", "program": "dft", "known_error": "In our tests on three crystals of molecules or rare-gas atoms the refractive index was 6 to 9% too high, partly because their relaxed cells are denser than the measured ones."}, "notes": ["Local fields, which are strong in a molecule or a molecular ion, would lower the index most along its bonds, and can halve the birefringence, though they hardly changed a carbonate's.", "The onsets rest on HSE06's gap, which is too narrow in such crystals, and leave out excitons, which lower a real edge and so take back much of that error, or reverse it. In our two tests, that gap lay 0.3 and 0.4 eV above the measured edge of absorption.", "Coordinates of k are in the reciprocal axes of the conventional cell.", "The remaining notes are on the crystal's structure and ground state.", "In a crystal of molecules, the gap in r²SCAN+rVV10 was typically 35 to 45% narrower than by G₀W₀ in our tests."], "structure": {"cell": {"a": 5.599, "b": 10.015, "c": 10.307, "alpha": 89.82, "beta": 84.3, "gamma": 82.34}, "sites": [["C", "2i", 0.0024, 0.2743, 0.2304], ["C", "2i", 0.0178, 0.6656, 0.3575], ["C", "2i", 0.037, 0.7, 0.226], ["C", "2i", 0.0727, 0.0285, 0.2249], ["C", "2i", 0.1764, 0.2718, 0.1075], ["C", "2i", 0.1996, 0.5749, 0.4052], ["C", "2i", 0.2418, 0.6476, 0.1445], ["C", "2i", 0.2407, 0.036, 0.1021], ["C", "2i", 0.3574, 0.1918, 0.5963], ["C", "2i", 0.3999, 0.5198, 0.3239], ["C", "2i", 0.4193, 0.5592, 0.1949], ["C", "2i", 0.4447, 0.8435, 0.5154], ["H", "2i", 0.0164, 0.3618, 0.2905], ["H", "2i", 0.054, 0.8582, 0.6106], ["H", "2i", 0.1126, 0.976, 0.7982], ["H", "2i", 0.1016, 0.2318, 0.815], ["H", "2i", 0.1265, 0.3588, 0.0473], ["H", "2i", 0.1327, 0.9423, 0.2839], ["H", "2i", 0.1842, 0.7243, 0.792], ["H", "2i", 0.1802, 0.5465, 0.5066], ["H", "2i", 0.2397, 0.1567, 0.3383], ["H", "2i", 0.2325, 0.9499, 0.0389], ["H", "2i", 0.2619, 0.6752, 0.0428], ["H", "2i", 0.2869, 0.0986, 0.6274], ["H", "2i", 0.3613, 0.2749, 0.1336], ["H", "2i", 0.4278, 0.0345, 0.1266], ["H", "2i", 0.438, 0.2333, 0.677], ["H", "2i", 0.4635, 0.5542, 0.6406], ["O", "2i", 0.1691, 0.2865, 0.5535], ["O", "2i", 0.1717, 0.1544, 0.0302], ["O", "2i", 0.2441, 0.896, 0.4821], ["O", "2i", 0.4903, 0.8208, 0.6313], ["N", "2i", 0.0676, 0.1508, 0.306], ["F", "2i", 0.3803, 0.4913, 0.8837]], "relaxed_in": "r²SCAN+rVV10", "starting_structure": "a measured one from the Crystallography Open Database"}, "values": {"refractive_index_at_long_wavelengths": 1.66, "electronic_permittivity": 2.77, "refractive_index_at_589_nm": 1.69, "refractive_index_at_589_nm_by_polarisation": {"at 30° from b": 1.54, "at 14° from c": 1.75, "at 35° from a": 1.77}, "birefringence_at_long_wavelengths": 0.212, "birefringence_at_589_nm": 0.235, "abbe_number": 34, "onset_of_direct_absorption_at_1_per_μm_eV": 4.71, "onset_above_band_gap_eV": 0.0, "onset_of_direct_absorption_at_10_per_μm_eV": 4.79, "direct_absorption_at_589_nm_per_μm": 0, "efficiency_of_an_ideal_solar_cell_0.5_μm_thick_by_direct_absorption_percent": 0.0}, "ground_state": {"method": "r²SCAN+rVV10", "program": "dft", "energy_above_hull_meV_per_atom": 223, "magnetic_order": "none"}, "notes_on_the_results": {"notes": ["Every transition is moved up by 0.90 eV, which makes the least direct gap 4.71 eV, as in HSE06. That is also its band gap.", "The transition across r²SCAN+rVV10's least direct gap, at the zone-boundary point k = (0.5, 0.5, 0.5), is forbidden or nearly so: its Kane energy 2|p|²/m is under 0.01 eV. The first transition at that point whose mean Kane energy is 1 eV or more lies 0.85 eV higher. But absorption is strong just above that gap, so the transition across the least direct gap doesn't describe the edge.", "Some polarisation reaches 1 per μm at 4.71 eV, and at 6.11 eV all of them do, a spread of 1.40 eV. The first polarisation lies at 45° from c and the last at 30° from b, 88° apart. In between, the strongest absorption falls back to 1.4 per μm, at 5.28 eV.", "Up to 12 eV, the mean ε₂, smoothed by 0.1 eV, has 5 peaks, of which the lowest in energy and the most prominent are 1.5 at 5.0 eV, 2.3 at 5.7 eV, 2.0 at 6.3 eV and 2.3 at 7.0 eV.", "The remaining notes are on the crystal's structure and ground state.", "Its volume ends 7% smaller than in the measured structure from which it began. The calculation leaves out thermal and zero-point expansion."]}, "run_times": {"this_property": ["HSE06 single point with band energies (68 atoms, 12 k-points, bands at 4 k-points): 19 s on 32 vCPUs (AMD EPYC).", "r²SCAN+rVV10 single point with independent-particle optics (68 atoms, 32 k-points, 249 bands, k·p interpolation between the k-points): 45 s on 16 vCPUs (AMD EPYC).", "r²SCAN+rVV10 single point with independent-particle optics (68 atoms, 32 k-points, 1 k-point for the optics, 97 empty bands): 74 s on 16 vCPUs (Intel Xeon).", "Together these used 42 vCPU-minutes."]}}